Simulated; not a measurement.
{"formula": "TmAs", "space_group": "Fm-3m", "property": "relaxed structure and ground state", "method": {"name": "optB86b-vdW", "program": "VASP 6.6.1", "in_general": "The crystal is relaxed with density functional theory in VASP, a plane-wave PAW code, using optB86b-vdW, a nonlocal van der Waals functional, with spin. DFT starts from a learned potential's guess (PET-MAD or PET-OMat) where that lies near the starting structure, and from the starting structure too where the guess goes far. A few collinear magnetic orders are tried wherever a moment survives, and the relaxation keeps the starting symmetry unless such an order lowers it. All this is at 0 K, for perfectly ordered crystals, without zero-point energy, spin–orbit coupling or a Hubbard U. VASP gives the energies, forces and stresses, and our own optimiser moves the atoms and the cell, with the stress corrected for the finite cutoff.", "caveats": ["Holding 4f in the core can leave false steps in formation energy against La and Lu, which keep it in the valence. We haven't measured them in optB86b-vdW. A frozen 4f shell overstates the lanthanides' contraction. In our r²SCAN tests against measured cells, insulators' volumes were typically 2% too large with Pr or Nd and 1 to 2% too small with Dy to Tm, against 0.5% too large with Y, La or Lu.", "Our PAW files hold the 4f electrons of Tm in the core, as those of a trivalent ion, so its 4f moments and levels are left out unless a method treats that shell by name."]}, "notes": ["Tm is calculated as trivalent, with its 4f electrons held in the core, so their moment and levels are left out.", "Holding 4f in the core can leave false steps in formation energy against La and Lu, which keep it in the valence. We haven't measured them in optB86b-vdW. A frozen 4f shell overstates the lanthanides' contraction. In our r²SCAN tests against measured cells, insulators' volumes were typically 2% too large with Pr or Nd and 1 to 2% too small with Dy to Tm, against 0.5% too large with Y, La or Lu."], "values": {"volume_Å3_per_atom": 23.09, "density_g_per_cm3": 8.77, "formation_energy_eV_per_atom": -1.569, "band_gap_eV": 0.0, "magnetic_order_without_4f_moments": "none"}, "structure": {"cell": {"a": 5.695}, "sites": [["Tm", "4a", 0, 0, 0], ["As", "4b", 0.5, 0.5, 0.5]], "relaxed_in": "optB86b-vdW", "starting_structure": "a measured one from the Crystallography Open Database", "before_relaxation": {"space_group": "Fm-3m", "cell": {"a": 5.711}, "sites": [["Tm", "4a", 0, 0, 0], ["As", "4b", 0.5, 0.5, 0.5]]}}, "measured": ["Measured at an unlisted temperature: a = 5.711 Å (Wyckoff, Crystal Structures, volume 1, 1963; COD 9008750). The relaxed volume is 0.8% smaller."], "notes_on_the_results": {"notes": ["Relaxed TmAs: space group Fm-3m, 2 atoms in the primitive cell, 23.09 Å³ per atom, 8.77 g/cm³", "Neighbours: Tm has 6 As at 2.85 Å [TmAs₆ octahedron]. As has 6 Tm at 2.85 Å.", "Formation energy: −1.569 eV per atom, from hcp Tm (space group P6_3/mmc) and grey As (space group R-3m).", "Magnetism: no moments. No lower state came from starting with parallel spins. Tm's 4f moment is left out, since its 4f electrons are held in the core.", "Band gap (optB86b-vdW): none, so it is a metal. Its electrons could fill whole bands, but these overlap the next by at least 1.04 eV. The density of states at the Fermi level, averaged over about 0.1 eV, is 0.11 per eV per atom."]}, "run_times": {"this_calculation": ["VASP, optB86b-vdW single point, 3 runs (2 atoms, light settings): from 9 s (5×5×5 k-mesh, spin-polarised) to 19 s (1,024 k-points, spin-polarised) on 16 vCPUs (Intel Xeon), summing to 40 s.", "The learned potential PET-OMat, finite-difference Hessian to precondition DFT's relaxation, 2 runs (2 atoms): 9 s each on 4 vCPUs (AMD EPYC).", "VASP, optB86b-vdW relaxation, 2 runs (2 atoms, 3 steps): 31 s (1,024 k-points) and 48 s (13×13×13 k-mesh) on 16 vCPUs (Intel Xeon).", "VASP, optB86b-vdW single point with band energies (2 atoms, 1,024 k-points, bands at 96 k-points): 23 s on 16 vCPUs (Intel Xeon).", "Together these used 39 vCPU-minutes."]}}